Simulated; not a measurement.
{"material": "amorphous Dy₀.₇Ge₀.₃O₁.₆₅ on 4H-SiC", "family": "amorphous insulators on GaN and silicon carbide", "design": {"channel": "4H-SiC", "host": "Dy", "guest": "Ge", "share": 0.3, "nitrogen": 0}, "what": "one periodic stack of amorphous Dy₀.₇Ge₀.₃O₁.₆₅ and 4H-SiC(0001), with two interfaces", "formula": "Dy26C120Ge11H24O73Si120", "method": "Quenched from the melt with the learned potential PET-MAD, and partly relaxed in r²SCAN (our DFT code) with the channel's inner planes held. The barriers use this stack's line-up, HSE06 edges for the channel, and dielectric-dependent PBE0 edges for the vibrating glass. The channel is two mirrored halves, whose backs are capped with hydrogen and face each other across a gap.", "check_against_measurements": {"summary": "Barriers for holes were compared with 18 photoemission values from three groups, mostly of simple oxides on GaN. A change of insulator within one group's values was 0.63 eV off, against 1.03 eV for predicting no change, but among the metal oxides alone it was hardly better than predicting no change. Barriers for electrons failed the same check (1.6 eV off, no better than no change), and oxynitrides, the interface's own dipole and the other properties are unchecked.", "properties": {"barrier for holes": {"bar": "missed, with an error in a change of 0.63 eV, where 0.5 was allowed and predicting no change gives 1.03", "least_change_taken_as_resolved": "0.65 eV"}}, "failed": {"barrier for electrons": "an error in a change of 1.63 eV, against a bar of 0.50 and 1.60 for predicting no change"}}, "known_limit": "Against 12 measured cases on GaN and SiC, ten of this method's conduction edges were within about 0.8 eV, as often high as low. MgO's was about 3 eV too low, and that of an oxide of Al and Ti 1.5 eV too high. So a change in the barrier for electrons between insulators was no better than predicting none. Where our DFT code holds a lanthanide's 4f shell in the core, it uses pslibrary's PAW files with an added f projector. That projector was set by agreement with VASP, so a repeat in VASP isn't wholly independent.", "caveats": ["The learned potential treated Dy as Y. DFT has Dy with its 4f shell in the core, so the edges leave out any 4f levels.", "By our own rule, a cell is partly crystallised if its cations' strongest Bragg peak is over half a perfect crystal's. Glassy ones have 0.15 to 0.4 of it, and some lie between.", "The hybrid's gaps of these glasses can miss those of real films by about 2 eV either way. Silica's is 9.9 eV against a measured 8.9 (Afanas'ev and Stesmans, 2000), and MgO's barriers on GaN are 2.3 eV for holes and 0.1 for electrons, against a measured 1.2 and 2.8 (Supardan and colleagues, 2019)."], "quench_ps": 13.8, "partly_crystallised": false, "strongest_bragg_peak_of_the_cations": 0.234, "barriers_ev": {"electrons": -0.187, "holes": 2.77}, "r2scan_gap_at_one_k_point_ev": 2.098, "largest_force_left_ev_angstrom": 0.777, "structure_from_learned_potential": {"lattice_angstrom": [[9.228, 5.328, 0.0], [-9.228, 5.328, 0.0], [0.0, 0.0, 45.493]], "sites_fractional": [["Si", 0.0004, 0.5012, 0.6037], ["Si", 0.1675, 0.8312, 0.6048], ["Si", 0.011, 0.006, 0.6043], ["Si", 0.1711, 0.3336, 0.6023], ["Si", 0.336, 0.6673, 0.6026], ["Si", 0.3384, 0.1721, 0.5993], ["Si", 0.5034, 0.5041, 0.6019], ["Si", 0.6663, 0.8391, 0.6018], ["Si", 0.4995, 0.0064, 0.6018], ["Si", 0.6702, 0.3368, 0.6], ["Si", 0.8345, 0.675, 0.6018], ["Si", 0.8355, 0.1732, 0.6042], ["C", 0.1671, 0.6663, 0.5894], ["C", 0.3312, 0.0001, 0.5883], ["C", 0.1692, 0.1683, 0.5876], ["C", 0.3361, 0.5006, 0.5885], ["C", 0.5008, 0.8385, 0.5886], ["C", 0.5047, 0.3391, 0.5874], ["C", 0.6675, 0.6718, 0.5879], ["C", 0.8397, 0.0055, 0.5911], ["C", 0.6698, 0.1689, 0.5879], ["C", 0.8374, 0.5071, 0.5888], ["C", 0.0041, 0.8376, 0.5896], ["C", 0.003, 0.3363, 0.5893], ["Si", 0.1663, 0.6663, 0.5477], ["Si", 0.3323, 0.999, 0.547], ["Si", 0.1662, 0.1663, 0.5467], ["Si", 0.3335, 0.4999, 0.5471], ["Si", 0.4999, 0.8342, 0.5471], ["Si", 0.5007, 0.3346, 0.5464], ["Si", 0.6665, 0.6673, 0.5467], ["Si", 0.835, 0.0014, 0.548], ["Si", 0.6674, 0.1666, 0.5469], ["Si", 0.8347, 0.5017, 0.5471], ["Si", 0.0011, 0.8344, 0.5476], ["Si", 0.0005, 0.3341, 0.5476], ["C", 0.1667, 0.5, 0.5333], ["C", 0.3333, 0.8333, 0.5333], ["C", 0.1667, 1.0, 0.5333], ["C", 0.3333, 0.3333, 0.5333], ["C", 0.5, 0.6667, 0.5333], ["C", 0.5, 0.1667, 0.5333], ["C", 0.6667, 0.5, 0.5333], ["C", 0.8333, 0.8333, 0.5333], ["C", 0.6667, 1.0, 0.5333], ["C", 0.8333, 0.3333, 0.5333], ["C", 0.0, 0.6667, 0.5333], ["C", 0.0, 0.1667, 0.5333], ["Si", 0.1667, 0.5, 0.4917], ["Si", 0.3333, 0.8333, 0.4917], ["Si", 0.1667, 1.0, 0.4917], ["Si", 0.3333, 0.3333, 0.4917], ["Si", 0.5, 0.6667, 0.4917], ["Si", 0.5, 0.1667, 0.4917], ["Si", 0.6667, 0.5, 0.4917], ["Si", 0.8333, 0.8333, 0.4917], ["Si", 0.6667, 1.0, 0.4917], ["Si", 0.8333, 0.3333, 0.4917], ["Si", 0.0, 0.6667, 0.4917], ["Si", 0.0, 0.1667, 0.4917], ["C", 0.1667, 0.6667, 0.4778], ["C", 0.3333, 0.0, 0.4778], ["C", 0.1667, 0.1667, 0.4778], ["C", 0.3333, 0.5, 0.4778], ["C", 0.5, 0.8333, 0.4778], ["C", 0.5, 0.3333, 0.4778], ["C", 0.6667, 0.6667, 0.4778], ["C", 0.8333, 0.0, 0.4778], ["C", 0.6667, 0.1667, 0.4778], ["C", 0.8333, 0.5, 0.4778], ["C", 0.0, 0.8333, 0.4778], ["C", 0.0, 0.3333, 0.4778], ["Si", 0.1667, 0.6667, 0.4363], ["Si", 0.3333, 0.0, 0.4363], ["Si", 0.1667, 0.1667, 0.4363], ["Si", 0.3333, 0.5, 0.4363], ["Si", 0.5, 0.8333, 0.4363], ["Si", 0.5, 0.3333, 0.4363], ["Si", 0.6667, 0.6667, 0.4363], ["Si", 0.8333, 0.0, 0.4363], ["Si", 0.6667, 0.1667, 0.4363], ["Si", 0.8333, 0.5, 0.4363], ["Si", 0.0, 0.8333, 0.4363], ["Si", 0.0, 0.3333, 0.4363], ["C", 1.0, 0.5, 0.4226], ["C", 0.1667, 0.8333, 0.4226], ["C", 0.0, 0.0, 0.4226], ["C", 0.1667, 0.3333, 0.4226], ["C", 0.3333, 0.6667, 0.4226], ["C", 0.3333, 0.1667, 0.4226], ["C", 0.5, 0.5, 0.4226], ["C", 0.6667, 0.8333, 0.4226], ["C", 0.5, 1.0, 0.4226], ["C", 0.6667, 0.3333, 0.4226], ["C", 0.8333, 0.6667, 0.4226], ["C", 0.8333, 0.1667, 0.4226], ["Si", 1.0, 0.5, 0.381], ["Si", 0.1667, 0.8333, 0.381], ["Si", 0.0, 0.0, 0.381], ["Si", 0.1667, 0.3333, 0.381], ["Si", 0.3333, 0.6667, 0.381], ["Si", 0.3333, 0.1667, 0.381], ["Si", 0.5, 0.5, 0.381], ["Si", 0.6667, 0.8333, 0.381], ["Si", 0.5, 1.0, 0.381], ["Si", 0.6667, 0.3333, 0.381], ["Si", 0.8333, 0.6667, 0.381], ["Si", 0.8333, 0.1667, 0.381], ["C", 0.1667, 0.6667, 0.3671], ["C", 0.3333, 0.0, 0.3671], ["C", 0.1667, 0.1667, 0.3671], ["C", 0.3333, 0.5, 0.3671], ["C", 0.5, 0.8333, 0.3671], ["C", 0.5, 0.3333, 0.3671], ["C", 0.6667, 0.6667, 0.3671], ["C", 0.8333, 0.0, 0.3671], ["C", 0.6667, 0.1667, 0.3671], ["C", 0.8333, 0.5, 0.3671], ["C", 0.0, 0.8333, 0.3671], ["C", 0.0, 0.3333, 0.3671], ["H", 0.1667, 0.6667, 0.3436], ["H", 0.3333, 0.0, 0.3436], ["H", 0.1667, 0.1667, 0.3436], ["H", 0.3333, 0.5, 0.3436], ["H", 0.5, 0.8333, 0.3436], ["H", 0.5, 0.3333, 0.3436], ["H", 0.6667, 0.6667, 0.3436], ["H", 0.8333, 0.0, 0.3436], ["H", 0.6667, 0.1667, 0.3436], ["H", 0.8333, 0.5, 0.3436], ["H", 0.0, 0.8333, 0.3436], ["H", 0.0, 0.3333, 0.3436], ["Si", 0.9946, 0.5028, 0.9988], ["Si", 0.1597, 0.8358, 0.0004], ["Si", 0.0065, 0.0114, 0.9991], ["Si", 0.1642, 0.341, 0.9997], ["Si", 0.3309, 0.6688, 0.9987], ["Si", 0.3343, 0.169, 0.9983], ["Si", 0.5023, 0.5009, 0.9989], ["Si", 0.6651, 0.835, 0.999], ["Si", 0.4994, 0.0011, 0.0005], ["Si", 0.6636, 0.3309, 0.0009], ["Si", 0.8346, 0.6766, 0.0019], ["Si", 0.8322, 0.1686, 0.9979], ["C", 0.1641, 0.6681, 0.0129], ["C", 0.3319, 0.0013, 0.0133], ["C", 0.17, 0.1747, 0.0132], ["C", 0.3351, 0.5045, 0.0127], ["C", 0.4986, 0.8337, 0.0131], ["C", 0.499, 0.3341, 0.0135], ["C", 0.6647, 0.6698, 0.0139], ["C", 0.8336, 0.0024, 0.0123], ["C", 0.6663, 0.1664, 0.014], ["C", 0.8299, 0.5036, 0.0134], ["C", 0.9997, 0.8418, 0.0148], ["C", 0.9959, 0.3363, 0.0132], ["Si", 0.1664, 0.6666, 0.0548], ["Si", 0.3331, 0.0005, 0.055], ["Si", 0.1674, 0.1681, 0.0549], ["Si", 0.3338, 0.5009, 0.0548], ["Si", 0.4997, 0.833, 0.055], ["Si", 0.4994, 0.3333, 0.0551], ["Si", 0.666, 0.6672, 0.0554], ["Si", 0.8335, 0.0004, 0.0546], ["Si", 0.6669, 0.1665, 0.0553], ["Si", 0.8328, 0.5004, 0.0552], ["Si", 0.0001, 0.8353, 0.0557], ["Si", 0.999, 0.3336, 0.0548], ["C", 0.1667, 0.5, 0.0691], ["C", 0.3333, 0.8333, 0.0691], ["C", 0.1667, 1.0, 0.0691], ["C", 0.3333, 0.3333, 0.0691], ["C", 0.5, 0.6667, 0.0691], ["C", 0.5, 0.1667, 0.0691], ["C", 0.6667, 0.5, 0.0691], ["C", 0.8333, 0.8333, 0.0691], ["C", 0.6667, 1.0, 0.0691], ["C", 0.8333, 0.3333, 0.0691], ["C", 0.0, 0.6667, 0.0691], ["C", 0.0, 0.1667, 0.0691], ["Si", 0.1667, 0.5, 0.1107], ["Si", 0.3333, 0.8333, 0.1107], ["Si", 0.1667, 1.0, 0.1107], ["Si", 0.3333, 0.3333, 0.1107], ["Si", 0.5, 0.6667, 0.1107], ["Si", 0.5, 0.1667, 0.1107], ["Si", 0.6667, 0.5, 0.1107], ["Si", 0.8333, 0.8333, 0.1107], ["Si", 0.6667, 1.0, 0.1107], ["Si", 0.8333, 0.3333, 0.1107], ["Si", 0.0, 0.6667, 0.1107], ["Si", 0.0, 0.1667, 0.1107], ["C", 0.1667, 0.6667, 0.1246], ["C", 0.3333, 0.0, 0.1246], ["C", 0.1667, 0.1667, 0.1246], ["C", 0.3333, 0.5, 0.1246], ["C", 0.5, 0.8333, 0.1246], ["C", 0.5, 0.3333, 0.1246], ["C", 0.6667, 0.6667, 0.1246], ["C", 0.8333, 0.0, 0.1246], ["C", 0.6667, 0.1667, 0.1246], ["C", 0.8333, 0.5, 0.1246], ["C", 0.0, 0.8333, 0.1246], ["C", 0.0, 0.3333, 0.1246], ["Si", 0.1667, 0.6667, 0.166], ["Si", 0.3333, 0.0, 0.166], ["Si", 0.1667, 0.1667, 0.166], ["Si", 0.3333, 0.5, 0.166], ["Si", 0.5, 0.8333, 0.166], ["Si", 0.5, 0.3333, 0.166], ["Si", 0.6667, 0.6667, 0.166], ["Si", 0.8333, 0.0, 0.166], ["Si", 0.6667, 0.1667, 0.166], ["Si", 0.8333, 0.5, 0.166], ["Si", 0.0, 0.8333, 0.166], ["Si", 0.0, 0.3333, 0.166], ["C", 1.0, 0.5, 0.1798], ["C", 0.1667, 0.8333, 0.1798], ["C", 0.0, 0.0, 0.1798], ["C", 0.1667, 0.3333, 0.1798], ["C", 0.3333, 0.6667, 0.1798], ["C", 0.3333, 0.1667, 0.1798], ["C", 0.5, 0.5, 0.1798], ["C", 0.6667, 0.8333, 0.1798], ["C", 0.5, 1.0, 0.1798], ["C", 0.6667, 0.3333, 0.1798], ["C", 0.8333, 0.6667, 0.1798], ["C", 0.8333, 0.1667, 0.1798], ["Si", 1.0, 0.5, 0.2214], ["Si", 0.1667, 0.8333, 0.2214], ["Si", 0.0, 0.0, 0.2214], ["Si", 0.1667, 0.3333, 0.2214], ["Si", 0.3333, 0.6667, 0.2214], ["Si", 0.3333, 0.1667, 0.2214], ["Si", 0.5, 0.5, 0.2214], ["Si", 0.6667, 0.8333, 0.2214], ["Si", 0.5, 1.0, 0.2214], ["Si", 0.6667, 0.3333, 0.2214], ["Si", 0.8333, 0.6667, 0.2214], ["Si", 0.8333, 0.1667, 0.2214], ["C", 0.1667, 0.6667, 0.2352], ["C", 0.3333, 0.0, 0.2352], ["C", 0.1667, 0.1667, 0.2352], ["C", 0.3333, 0.5, 0.2352], ["C", 0.5, 0.8333, 0.2352], ["C", 0.5, 0.3333, 0.2352], ["C", 0.6667, 0.6667, 0.2352], ["C", 0.8333, 0.0, 0.2352], ["C", 0.6667, 0.1667, 0.2352], ["C", 0.8333, 0.5, 0.2352], ["C", 0.0, 0.8333, 0.2352], ["C", 0.0, 0.3333, 0.2352], ["H", 0.1667, 0.6667, 0.2588], ["H", 0.3333, 0.0, 0.2588], ["H", 0.1667, 0.1667, 0.2588], ["H", 0.3333, 0.5, 0.2588], ["H", 0.5, 0.8333, 0.2588], ["H", 0.5, 0.3333, 0.2588], ["H", 0.6667, 0.6667, 0.2588], ["H", 0.8333, 0.0, 0.2588], ["H", 0.6667, 0.1667, 0.2588], ["H", 0.8333, 0.5, 0.2588], ["H", 0.0, 0.8333, 0.2588], ["H", 0.0, 0.3333, 0.2588], ["Ge", 0.4863, 0.0803, 0.7607], ["Dy", 0.779, 0.5116, 0.8702], ["O", 0.7944, 0.3946, 0.834], ["O", 0.8224, 0.1634, 0.962], ["O", 0.4587, 0.4365, 0.7202], ["O", 0.6585, 0.8308, 0.6381], ["Dy", 0.7126, 0.1643, 0.8387], ["O", 0.9325, 0.1738, 0.8469], ["O", 0.4844, 0.6973, 0.8785], ["O", 0.7117, 0.6582, 0.9076], ["Dy", 0.365, 0.8165, 0.8643], ["O", 0.8243, 0.6983, 0.638], ["O", 0.5189, 0.5187, 0.6386], ["Dy", 0.2435, 0.5578, 0.7934], ["O", 0.7375, 0.1397, 0.8881], ["O", 0.3347, 0.169, 0.9625], ["O", 0.3715, 0.2933, 0.8024], ["O", 0.5474, 0.0945, 0.7975], ["O", 0.4747, 0.6983, 0.7283], ["Dy", 0.8751, 0.4838, 0.7908], ["Ge", 0.6581, 0.679, 0.6538], ["O", 0.3121, 0.0827, 0.6849], ["Ge", 0.522, 0.4723, 0.8056], ["Dy", 0.0067, 0.3556, 0.7433], ["Dy", 0.2776, 0.193, 0.7327], ["O", 0.3174, 0.222, 0.8861], ["O", 0.5501, 0.9703, 0.7481], ["Dy", 0.6251, 0.9136, 0.7078], ["O", 0.1606, 0.8173, 0.6404], ["O", 0.1408, 0.8341, 0.965], ["O", 0.7013, 0.7394, 0.6902], ["O", 0.3083, 0.4565, 0.9143], ["O", 0.043, 0.0185, 0.6416], ["Ge", 0.4546, 0.178, 0.8874], ["O", 0.011, 0.3599, 0.7939], ["O", 0.6129, 0.3254, 0.9018], ["O", 0.0963, 0.5855, 0.7613], ["O", 0.6615, 0.8278, 0.9619], ["Dy", 0.7731, 0.5106, 0.9391], ["O", 0.1714, 0.2107, 0.6915], ["O", 0.5756, 0.5204, 0.8432], ["O", 0.435, 0.905, 0.6887], ["O", 0.6615, 0.3179, 0.9647], ["O", 0.0329, 0.9409, 0.7245], ["Dy", 0.931, 0.7434, 0.6868], ["Dy", 0.7048, 0.7872, 0.8634], ["O", 0.0506, 0.1561, 0.7597], ["Dy", 0.659, 0.156, 0.9341], ["O", 0.2435, 0.4299, 0.8316], ["Dy", 0.3042, 0.854, 0.9387], ["Dy", 0.8502, 0.8647, 0.9372], ["O", 0.9796, 0.5061, 0.9629], ["O", 0.6622, 0.9292, 0.8333], ["O", 0.0214, 0.0298, 0.9626], ["Ge", 0.3455, 0.5168, 0.7215], ["Ge", 0.9029, 0.1406, 0.8848], ["O", 0.8426, 0.6967, 0.9659], ["Dy", 0.1003, 0.483, 0.926], ["Dy", 0.366, 0.4509, 0.8694], ["O", 0.9109, 0.4999, 0.9045], ["Dy", 0.3331, 0.0756, 0.8162], ["O", 0.6693, 0.3354, 0.6353], ["Dy", 0.5646, 0.8622, 0.7914], ["Dy", 0.0877, 0.2212, 0.8115], ["O", 0.8615, 0.9625, 0.8932], ["Dy", 0.0895, 0.7794, 0.7498], ["Ge", 0.2138, 0.1446, 0.6599], ["O", 0.7787, 0.5127, 0.6794], ["O", 0.5034, 0.6188, 0.7894], ["O", 0.3393, 0.6609, 0.6374], ["O", 0.043, 0.262, 0.9061], ["O", 0.984, 0.4876, 0.6406], ["O", 0.3609, 0.7694, 0.8143], ["O", 0.8005, 0.3283, 0.7552], ["O", 0.9008, 0.3671, 0.6948], ["O", 0.3546, 0.1923, 0.635], ["Dy", 0.2347, 0.7031, 0.6724], ["O", 0.4931, 0.0187, 0.6371], ["O", 0.0921, 0.0134, 0.8178], ["Ge", 0.4644, 0.0682, 0.6721], ["O", 0.1582, 0.3546, 0.964], ["O", 0.2414, 0.6992, 0.9025], ["O", 0.4912, 0.132, 0.8522], ["O", 0.4306, 0.0191, 0.9047], ["Ge", 0.9262, 0.0109, 0.7379], ["Ge", 0.8036, 0.3762, 0.6621], ["O", 0.6318, 0.206, 0.6852], ["O", 0.3303, 0.6749, 0.9616], ["O", 0.8388, 0.1908, 0.6401], ["O", 0.8831, 0.7406, 0.851], ["O", 0.8427, 0.6348, 0.7343], ["O", 0.6608, 0.4916, 0.7819], ["O", 0.1738, 0.311, 0.6377], ["O", 0.2053, 0.4929, 0.6977], ["O", 0.5005, 0.996, 0.9641], ["O", 0.2022, 0.8733, 0.8454], ["Dy", 0.6497, 0.6398, 0.7462], ["O", 0.5174, 0.5038, 0.963], ["Ge", 0.0361, 0.8332, 0.8291], ["Dy", 0.0183, 0.2743, 0.6727], ["Dy", 0.4897, 0.641, 0.9324], ["O", 0.2919, 0.9997, 0.7664], ["O", 0.8707, 0.0927, 0.7106], ["O", 0.2481, 0.4245, 0.7534], ["O", 0.999, 0.7295, 0.7971], ["Dy", 0.7076, 0.3855, 0.7209], ["Dy", 0.2134, 0.2326, 0.9348], ["O", 0.7556, 0.8805, 0.753], ["O", 0.1099, 0.7415, 0.7043], ["O", 0.4956, 0.2176, 0.739]]}, "structure_after_r2scan": {"lattice_angstrom": [[9.228, 5.328, 0.0], [-9.228, 5.328, 0.0], [0.0, 0.0, 45.493]], "sites_fractional": [["Si", 0.0023, 0.5059, 0.6021], ["Si", 0.1676, 0.8421, 0.6049], ["Si", 0.0055, 0.0064, 0.6034], ["Si", 0.1673, 0.3398, 0.6032], ["Si", 0.3353, 0.6708, 0.6023], ["Si", 0.3349, 0.1723, 0.6015], ["Si", 0.5002, 0.5042, 0.6022], ["Si", 0.6662, 0.839, 0.602], ["Si", 0.4985, 0.0027, 0.602], ["Si", 0.6679, 0.3331, 0.6015], ["Si", 0.8332, 0.6715, 0.6022], ["Si", 0.8345, 0.1749, 0.6023], ["C", 0.1674, 0.6742, 0.5899], ["C", 0.3325, 0.0034, 0.5887], ["C", 0.1677, 0.172, 0.5886], ["C", 0.3345, 0.503, 0.5886], ["C", 0.5013, 0.8379, 0.5883], ["C", 0.5024, 0.338, 0.5891], ["C", 0.6673, 0.6713, 0.5885], ["C", 0.8364, 0.006, 0.5904], ["C", 0.6662, 0.167, 0.5878], ["C", 0.8342, 0.5047, 0.589], ["C", 0.0007, 0.8374, 0.5896], ["C", 0.0011, 0.3393, 0.5883], ["Si", 0.1665, 0.6683, 0.5477], ["Si", 0.3327, 0.9999, 0.5472], ["Si", 0.1665, 0.1675, 0.5472], ["Si", 0.3334, 0.5, 0.5472], ["Si", 0.5003, 0.8341, 0.547], ["Si", 0.5002, 0.334, 0.5471], ["Si", 0.6665, 0.6673, 0.547], ["Si", 0.8342, 0.0013, 0.5476], ["Si", 0.6665, 0.1662, 0.5468], ["Si", 0.8336, 0.5009, 0.5472], ["Si", 0.0004, 0.8341, 0.5475], ["Si", 0.0003, 0.3345, 0.5471], ["C", 0.1667, 0.5, 0.5333], ["C", 0.3333, 0.8333, 0.5333], ["C", 0.1667, 1.0, 0.5333], ["C", 0.3333, 0.3333, 0.5333], ["C", 0.5, 0.6667, 0.5333], ["C", 0.5, 0.1667, 0.5333], ["C", 0.6667, 0.5, 0.5333], ["C", 0.8333, 0.8333, 0.5333], ["C", 0.6667, 1.0, 0.5333], ["C", 0.8333, 0.3333, 0.5333], ["C", 0.0, 0.6667, 0.5333], ["C", 0.0, 0.1667, 0.5333], ["Si", 0.1667, 0.5, 0.4917], ["Si", 0.3333, 0.8333, 0.4917], ["Si", 0.1667, 1.0, 0.4917], ["Si", 0.3333, 0.3333, 0.4917], ["Si", 0.5, 0.6667, 0.4917], ["Si", 0.5, 0.1667, 0.4917], ["Si", 0.6667, 0.5, 0.4917], ["Si", 0.8333, 0.8333, 0.4917], ["Si", 0.6667, 1.0, 0.4917], ["Si", 0.8333, 0.3333, 0.4917], ["Si", 0.0, 0.6667, 0.4917], ["Si", 0.0, 0.1667, 0.4917], ["C", 0.1667, 0.6667, 0.4778], ["C", 0.3333, 0.0, 0.4778], ["C", 0.1667, 0.1667, 0.4778], ["C", 0.3333, 0.5, 0.4778], ["C", 0.5, 0.8333, 0.4778], ["C", 0.5, 0.3333, 0.4778], ["C", 0.6667, 0.6667, 0.4778], ["C", 0.8333, 0.0, 0.4778], ["C", 0.6667, 0.1667, 0.4778], ["C", 0.8333, 0.5, 0.4778], ["C", 0.0, 0.8333, 0.4778], ["C", 0.0, 0.3333, 0.4778], ["Si", 0.1667, 0.6667, 0.4363], ["Si", 0.3333, 0.0, 0.4363], ["Si", 0.1667, 0.1667, 0.4363], ["Si", 0.3333, 0.5, 0.4363], ["Si", 0.5, 0.8333, 0.4363], ["Si", 0.5, 0.3333, 0.4363], ["Si", 0.6667, 0.6667, 0.4363], ["Si", 0.8333, 0.0, 0.4363], ["Si", 0.6667, 0.1667, 0.4363], ["Si", 0.8333, 0.5, 0.4363], ["Si", 0.0, 0.8333, 0.4363], ["Si", 0.0, 0.3333, 0.4363], ["C", 1.0, 0.5, 0.4226], ["C", 0.1667, 0.8333, 0.4226], ["C", 0.0, 0.0, 0.4226], ["C", 0.1667, 0.3333, 0.4226], ["C", 0.3333, 0.6667, 0.4226], ["C", 0.3333, 0.1667, 0.4226], ["C", 0.5, 0.5, 0.4226], ["C", 0.6667, 0.8333, 0.4226], ["C", 0.5, 1.0, 0.4226], ["C", 0.6667, 0.3333, 0.4226], ["C", 0.8333, 0.6667, 0.4226], ["C", 0.8333, 0.1667, 0.4226], ["Si", 1.0, 0.5, 0.381], ["Si", 0.1667, 0.8333, 0.381], ["Si", 0.0, 0.0, 0.381], ["Si", 0.1667, 0.3333, 0.381], ["Si", 0.3333, 0.6667, 0.381], ["Si", 0.3333, 0.1667, 0.381], ["Si", 0.5, 0.5, 0.381], ["Si", 0.6667, 0.8333, 0.381], ["Si", 0.5, 1.0, 0.381], ["Si", 0.6667, 0.3333, 0.381], ["Si", 0.8333, 0.6667, 0.381], ["Si", 0.8333, 0.1667, 0.381], ["C", 0.1667, 0.6667, 0.3671], ["C", 0.3333, 0.0, 0.3671], ["C", 0.1667, 0.1667, 0.3671], ["C", 0.3333, 0.5, 0.3671], ["C", 0.5, 0.8333, 0.3671], ["C", 0.5, 0.3333, 0.3671], ["C", 0.6667, 0.6667, 0.3671], ["C", 0.8333, 0.0, 0.3671], ["C", 0.6667, 0.1667, 0.3671], ["C", 0.8333, 0.5, 0.3671], ["C", 0.0, 0.8333, 0.3671], ["C", 0.0, 0.3333, 0.3671], ["H", 0.1667, 0.6667, 0.3436], ["H", 0.3333, 0.0, 0.3436], ["H", 0.1667, 0.1667, 0.3436], ["H", 0.3333, 0.5, 0.3436], ["H", 0.5, 0.8333, 0.3436], ["H", 0.5, 0.3333, 0.3436], ["H", 0.6667, 0.6667, 0.3436], ["H", 0.8333, 0.0, 0.3436], ["H", 0.6667, 0.1667, 0.3436], ["H", 0.8333, 0.5, 0.3436], ["H", 0.0, 0.8333, 0.3436], ["H", 0.0, 0.3333, 0.3436], ["Si", 0.9962, 0.5, 0.9987], ["Si", 0.1615, 0.8336, 0.0002], ["Si", 0.0043, 0.0049, 0.9998], ["Si", 0.1634, 0.3349, 0.9998], ["Si", 0.3314, 0.6635, 0.9996], ["Si", 0.3348, 0.1659, 0.9992], ["Si", 0.5025, 0.4968, 0.9996], ["Si", 0.6624, 0.8301, 0.9994], ["Si", 0.4977, 0.9969, 0.0006], ["Si", 0.6633, 0.3273, 0.0008], ["Si", 0.8343, 0.671, 0.0019], ["Si", 0.832, 0.1649, 0.9981], ["C", 0.1649, 0.6657, 0.0129], ["C", 0.3318, 0.9985, 0.0137], ["C", 0.1685, 0.1697, 0.0135], ["C", 0.3341, 0.499, 0.013], ["C", 0.4977, 0.8305, 0.0135], ["C", 0.4998, 0.3311, 0.014], ["C", 0.6651, 0.6665, 0.0141], ["C", 0.8322, 0.9984, 0.0123], ["C", 0.6657, 0.1629, 0.0138], ["C", 0.8305, 0.4996, 0.0133], ["C", 0.9998, 0.8369, 0.0147], ["C", 0.9963, 0.3332, 0.0131], ["Si", 0.1664, 0.6662, 0.0548], ["Si", 0.3331, 0.9998, 0.0551], ["Si", 0.1671, 0.1672, 0.055], ["Si", 0.3335, 0.4998, 0.0549], ["Si", 0.4995, 0.8325, 0.0552], ["Si", 0.4997, 0.3328, 0.0553], ["Si", 0.6661, 0.6667, 0.0554], ["Si", 0.8331, 0.9996, 0.0547], ["Si", 0.6666, 0.1658, 0.0552], ["Si", 0.8328, 0.4996, 0.0552], ["Si", 0.0002, 0.8345, 0.0557], ["Si", 0.9989, 0.3331, 0.0548], ["C", 0.1667, 0.5, 0.0691], ["C", 0.3333, 0.8333, 0.0691], ["C", 0.1667, 1.0, 0.0691], ["C", 0.3333, 0.3333, 0.0691], ["C", 0.5, 0.6667, 0.0691], ["C", 0.5, 0.1667, 0.0691], ["C", 0.6667, 0.5, 0.0691], ["C", 0.8333, 0.8333, 0.0691], ["C", 0.6667, 1.0, 0.0691], ["C", 0.8333, 0.3333, 0.0691], ["C", 0.0, 0.6667, 0.0691], ["C", 0.0, 0.1667, 0.0691], ["Si", 0.1667, 0.5, 0.1107], ["Si", 0.3333, 0.8333, 0.1107], ["Si", 0.1667, 1.0, 0.1107], ["Si", 0.3333, 0.3333, 0.1107], ["Si", 0.5, 0.6667, 0.1107], ["Si", 0.5, 0.1667, 0.1107], ["Si", 0.6667, 0.5, 0.1107], ["Si", 0.8333, 0.8333, 0.1107], ["Si", 0.6667, 1.0, 0.1107], ["Si", 0.8333, 0.3333, 0.1107], ["Si", 0.0, 0.6667, 0.1107], ["Si", 0.0, 0.1667, 0.1107], ["C", 0.1667, 0.6667, 0.1246], ["C", 0.3333, 0.0, 0.1246], ["C", 0.1667, 0.1667, 0.1246], ["C", 0.3333, 0.5, 0.1246], ["C", 0.5, 0.8333, 0.1246], ["C", 0.5, 0.3333, 0.1246], ["C", 0.6667, 0.6667, 0.1246], ["C", 0.8333, 0.0, 0.1246], ["C", 0.6667, 0.1667, 0.1246], ["C", 0.8333, 0.5, 0.1246], ["C", 0.0, 0.8333, 0.1246], ["C", 0.0, 0.3333, 0.1246], ["Si", 0.1667, 0.6667, 0.166], ["Si", 0.3333, 0.0, 0.166], ["Si", 0.1667, 0.1667, 0.166], ["Si", 0.3333, 0.5, 0.166], ["Si", 0.5, 0.8333, 0.166], ["Si", 0.5, 0.3333, 0.166], ["Si", 0.6667, 0.6667, 0.166], ["Si", 0.8333, 0.0, 0.166], ["Si", 0.6667, 0.1667, 0.166], ["Si", 0.8333, 0.5, 0.166], ["Si", 0.0, 0.8333, 0.166], ["Si", 0.0, 0.3333, 0.166], ["C", 1.0, 0.5, 0.1798], ["C", 0.1667, 0.8333, 0.1798], ["C", 0.0, 0.0, 0.1798], ["C", 0.1667, 0.3333, 0.1798], ["C", 0.3333, 0.6667, 0.1798], ["C", 0.3333, 0.1667, 0.1798], ["C", 0.5, 0.5, 0.1798], ["C", 0.6667, 0.8333, 0.1798], ["C", 0.5, 1.0, 0.1798], ["C", 0.6667, 0.3333, 0.1798], ["C", 0.8333, 0.6667, 0.1798], ["C", 0.8333, 0.1667, 0.1798], ["Si", 1.0, 0.5, 0.2214], ["Si", 0.1667, 0.8333, 0.2214], ["Si", 0.0, 0.0, 0.2214], ["Si", 0.1667, 0.3333, 0.2214], ["Si", 0.3333, 0.6667, 0.2214], ["Si", 0.3333, 0.1667, 0.2214], ["Si", 0.5, 0.5, 0.2214], ["Si", 0.6667, 0.8333, 0.2214], ["Si", 0.5, 1.0, 0.2214], ["Si", 0.6667, 0.3333, 0.2214], ["Si", 0.8333, 0.6667, 0.2214], ["Si", 0.8333, 0.1667, 0.2214], ["C", 0.1667, 0.6667, 0.2352], ["C", 0.3333, 0.0, 0.2352], ["C", 0.1667, 0.1667, 0.2352], ["C", 0.3333, 0.5, 0.2352], ["C", 0.5, 0.8333, 0.2352], ["C", 0.5, 0.3333, 0.2352], ["C", 0.6667, 0.6667, 0.2352], ["C", 0.8333, 0.0, 0.2352], ["C", 0.6667, 0.1667, 0.2352], ["C", 0.8333, 0.5, 0.2352], ["C", 0.0, 0.8333, 0.2352], ["C", 0.0, 0.3333, 0.2352], ["H", 0.1667, 0.6667, 0.2588], ["H", 0.3333, 0.0, 0.2588], ["H", 0.1667, 0.1667, 0.2588], ["H", 0.3333, 0.5, 0.2588], ["H", 0.5, 0.8333, 0.2588], ["H", 0.5, 0.3333, 0.2588], ["H", 0.6667, 0.6667, 0.2588], ["H", 0.8333, 0.0, 0.2588], ["H", 0.6667, 0.1667, 0.2588], ["H", 0.8333, 0.5, 0.2588], ["H", 0.0, 0.8333, 0.2588], ["H", 0.0, 0.3333, 0.2588], ["Ge", 0.4709, 0.0242, 0.7619], ["Dy", 0.7716, 0.455, 0.8679], ["O", 0.7997, 0.3465, 0.8323], ["O", 0.8233, 0.159, 0.9621], ["O", 0.4611, 0.3841, 0.7218], ["O", 0.6672, 0.8315, 0.6387], ["Dy", 0.6944, 0.1139, 0.838], ["O", 0.9114, 0.1174, 0.8449], ["O", 0.4752, 0.6473, 0.8786], ["O", 0.7048, 0.642, 0.9099], ["Dy", 0.3649, 0.7683, 0.8628], ["O", 0.8214, 0.6799, 0.6393], ["O", 0.5141, 0.5182, 0.639], ["Dy", 0.2326, 0.4981, 0.7928], ["O", 0.7333, 0.1184, 0.8875], ["O", 0.3371, 0.1664, 0.9636], ["O", 0.3571, 0.2439, 0.8073], ["O", 0.5319, 0.0381, 0.7988], ["O", 0.4718, 0.6428, 0.7332], ["Dy", 0.8677, 0.4277, 0.7876], ["Ge", 0.6597, 0.675, 0.6532], ["O", 0.3219, 0.0273, 0.6876], ["Ge", 0.5132, 0.4186, 0.809], ["Dy", 0.0039, 0.2971, 0.7409], ["Dy", 0.2695, 0.141, 0.7326], ["O", 0.303, 0.1796, 0.8883], ["O", 0.5259, 0.9057, 0.7505], ["Dy", 0.6157, 0.8678, 0.7107], ["O", 0.1633, 0.8595, 0.6418], ["O", 0.1488, 0.8341, 0.9646], ["O", 0.695, 0.7095, 0.6907], ["O", 0.3012, 0.423, 0.9151], ["O", 0.0262, 0.019, 0.6404], ["Ge", 0.4463, 0.145, 0.8873], ["O", 0.0004, 0.3011, 0.7913], ["O", 0.6029, 0.2972, 0.9014], ["O", 0.0913, 0.5275, 0.7594], ["O", 0.6537, 0.818, 0.9624], ["Dy", 0.7747, 0.5027, 0.9382], ["O", 0.1603, 0.1288, 0.6901], ["O", 0.5657, 0.466, 0.8465], ["O", 0.414, 0.8154, 0.6882], ["O", 0.6628, 0.3132, 0.9645], ["O", 0.0125, 0.8734, 0.7257], ["Dy", 0.9123, 0.6879, 0.6888], ["Dy", 0.7002, 0.7412, 0.8656], ["O", 0.0499, 0.0957, 0.7608], ["Dy", 0.6566, 0.146, 0.9345], ["O", 0.2203, 0.3783, 0.833], ["Dy", 0.3027, 0.8293, 0.9386], ["Dy", 0.839, 0.8514, 0.9387], ["O", 0.9851, 0.5029, 0.9627], ["O", 0.6246, 0.8727, 0.8372], ["O", 0.0155, 0.0169, 0.9632], ["Ge", 0.3486, 0.4631, 0.724], ["Ge", 0.8931, 0.1091, 0.8834], ["O", 0.8427, 0.6868, 0.9658], ["Dy", 0.0918, 0.4527, 0.9264], ["Dy", 0.3508, 0.4041, 0.8703], ["O", 0.9012, 0.4642, 0.9049], ["Dy", 0.3184, 0.0242, 0.8167], ["O", 0.678, 0.3201, 0.6368], ["Dy", 0.5491, 0.8029, 0.793], ["Dy", 0.0774, 0.1684, 0.8117], ["O", 0.847, 0.9313, 0.8932], ["Dy", 0.0849, 0.7229, 0.7489], ["Ge", 0.2035, 0.0457, 0.6601], ["O", 0.7857, 0.4629, 0.681], ["O", 0.4953, 0.564, 0.7929], ["O", 0.3363, 0.6719, 0.637], ["O", 0.0364, 0.2335, 0.9039], ["O", 0.9961, 0.5053, 0.6394], ["O", 0.3434, 0.7088, 0.8139], ["O", 0.7967, 0.2722, 0.7519], ["O", 0.9168, 0.3229, 0.6898], ["O", 0.3363, 0.1773, 0.6375], ["Dy", 0.202, 0.606, 0.6736], ["O", 0.4944, 0.0016, 0.6376], ["O", 0.0773, 0.9571, 0.8188], ["Ge", 0.4552, 0.9867, 0.6746], ["O", 0.1549, 0.3388, 0.964], ["O", 0.2466, 0.6655, 0.9034], ["O", 0.484, 0.1061, 0.8517], ["O", 0.4317, 0.9912, 0.9048], ["Ge", 0.9162, 0.9521, 0.7401], ["Ge", 0.8349, 0.3567, 0.6577], ["O", 0.6158, 0.1033, 0.6928], ["O", 0.3326, 0.6625, 0.9626], ["O", 0.8422, 0.1955, 0.6386], ["O", 0.8727, 0.6873, 0.8512], ["O", 0.8352, 0.5741, 0.7364], ["O", 0.6533, 0.438, 0.786], ["O", 0.1587, 0.3429, 0.6386], ["O", 0.2033, 0.4269, 0.7008], ["O", 0.4955, 0.9877, 0.9641], ["O", 0.1942, 0.8215, 0.8456], ["Dy", 0.6457, 0.5809, 0.7497], ["O", 0.5178, 0.4971, 0.9638], ["Ge", 0.0264, 0.7767, 0.8289], ["Dy", 0.013, 0.1959, 0.67], ["Dy", 0.4777, 0.617, 0.932], ["O", 0.2776, 0.9462, 0.767], ["O", 0.8647, 0.0436, 0.7143], ["O", 0.2461, 0.3601, 0.7548], ["O", 0.9944, 0.6723, 0.7971], ["Dy", 0.6915, 0.3093, 0.717], ["Dy", 0.202, 0.2038, 0.9357], ["O", 0.7477, 0.8253, 0.7566], ["O", 0.1023, 0.6908, 0.7023], ["O", 0.4892, 0.1719, 0.743]]}, "definitions": "The barrier for holes is the channel's valence edge less the insulator's, and that for electrons is the insulator's conduction edge less the channel's. By our own rule, the glass's valence edge passes over one filled level for every 20 anions, which in oxides usually puts it 0.2 to 0.7 eV under the highest, and with nitrogen can put it further. Its conduction edge passes over up to as many empty levels that are spread over fewer than ten atoms.", "run_times": ["r²SCAN and HSE06 on the channel's crystal in our DFT code (8 atoms): 8 s on 16 vCPUs (Intel Xeon).", "melt, quench and vibrations of the glass with PET-MAD, 6 runs (106 atoms): 1,355 to 1,672 s each on 4 vCPUs (Intel Xeon).", "r²SCAN relaxation of the glass in our DFT code, 6 runs (106 atoms): 428 to 1,085 s each on 16 vCPUs (Intel Xeon).", "levels of the glass in our DFT code, once with HSE06 and twice with dielectric-dependent PBE0, 6 runs (106 atoms): 385 to 547 s each on 16 vCPUs (Intel Xeon).", "melt and quench of the insulator on the channel with PET-MAD, 10 runs (278 atoms): 793 to 1,710 s each on 16 vCPUs (AMD EPYC, Intel Xeon).", "r²SCAN relaxation of the stack in our DFT code, 10 runs (374 atoms): 296 to 803 s each on 16 vCPUs (Intel Xeon)."]}